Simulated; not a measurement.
{"formula": "BaPd2Al3", "space_group": "Cmcm", "property": "plasma frequency and Fermi velocity", "method": {"name": "r²SCAN", "program": "The DFT code and BoltzTraP2 26.3.1", "known_error": "In our tests on 28 metals, its plasma frequencies missed the measured ones by 13% in the median and were mostly too high, most of all in the magnets Fe and FeSn, at 1.7 and 2.6 times the measured."}, "notes": ["BoltzTraP2 interpolated the bands from 150 irreducible k-points. The sums over the Fermi surface are at 300 K, without spin–orbit coupling. The plasma frequency is Drude's, unscreened. All electrons are taken to have one mean free path λ, which isn't calculated. Correlations that make electrons heavier are left out."], "values": {"plasma_frequency_eV": 3.22, "rms_fermi_velocity_1e5_m_per_s": 4.47, "resistivity_times_mean_free_path_1e-16_ohm_m2": 22.7, "lowest_plasma_frequency_eV": 2.61, "highest_plasma_frequency_eV": 3.64, "resistivity_times_mean_free_path_along_best_axis_1e-16_ohm_m2": 15.3, "resistivity_times_mean_free_path_along_worst_axis_1e-16_ohm_m2": 33.5}, "structure": {"cell": {"a": 10.962, "b": 8.042, "c": 5.508}, "sites": [["Ba", "4c", 0, 0.1452, 0.25], ["Pd", "8e", 0.3056, 0, 0], ["Al", "4c", 0, 0.5746, 0.25], ["Al", "8g", 0.2021, 0.7748, 0.25]], "relaxed_in": "r²SCAN", "starting_structure": "a calculated one from the Open Quantum Materials Database"}, "ground_state": {"method": "r²SCAN", "program": "dft", "energy_above_hull_meV_per_atom": 0, "magnetic_order": "none"}, "notes_on_the_results": {"notes": ["The plasma frequency is 3.64 eV along c, 3.32 along a and 2.61 along b, with a root mean square of 3.22. On their own k-mesh, these sums have 0.40 states per eV and atom at the Fermi level.", "The resistivity times λ is 15.3 × 10⁻¹⁶ Ω m² along c, 27.0 along a and 33.5 along b, with a harmonic mean of 22.7."]}, "run_times": {"this_property": ["r²SCAN single point with band energies, 3 runs (12 atoms, 192 k-points): from 9 s (bands at 58 k-points) to 14 s (bands at 320 k-points) on 16 vCPUs (AMD EPYC), summing to 35 s.", "BoltzTraP2, band interpolation and Boltzmann transport, 2 runs (12 atoms, 5 bands): 4 s (58 irreducible k-points) and 4 s (150 irreducible k-points) on 4 vCPUs (Intel Xeon).", "Together these used 9.9 vCPU-minutes."]}}